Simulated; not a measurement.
{"material": "amorphous SiO₂/largely crystalline HfO₂ with an oxide layer of Mo, at 3.6×10¹⁴ cations/cm²", "family": "thinner and thicker dipole layers between amorphous silica and largely crystalline hafnia", "design": {"dopant": "Mo", "codopant": null, "share": 50, "cations": 4}, "added_cations_1e14_per_cm2": {"Mo": 3.63}, "method": "Learned potentials made this structure. NEP89 quenched the two films, and PET-MAD relaxed them, and then, with every mass set to 25 u, melted the middle of the stack at 5000 K, held it at 3200 K for 4.5 ps, cooled it to 1400 K in 9 ps and then to 100 K, and relaxed it. r²SCAN at 500 eV (PAW, Γ point, dipole correction) then relaxed it for up to 12 steps, towards 0.12 eV/Å. Atoms tagged 0 stayed where the potentials put them, and those tagged 2 moved as one body. The undoped stacks' and crystalline oxides' values were calculated beforehand in the DFT code, with the same PAW files. A threshold shift is the vacuum step of a blank, which is the same stack with a layer of HfO₂, less this stack's. The blank's layer has as many cations as this one. What HSE06 adds to the blank is taken from a blank with eight. No cell was tested for whether bonds still join the silica to the hafnia.", "check_against_measurements": "At this dose the method failed its check. With La, Al and Y, mean shifts from the blank were 0.165 V off, where predicting no shift gives 0.166, though the three came out in the measured order. From the stack with no layer, which wasn't the check's zero, they were 0.05 V off. The measured values were interpolated or scaled from other doses, and the other elements and quantities are unchecked at this one. No measured shift was compared for Mo.", "limits": "There is no silicon channel, gate metal or fixed charge, and the layer was put at the interface by hand. The potentials have no explicit long-range electrostatics. PET-MAD's energies favour large dipoles more than r²SCAN's do, so it probably exaggerates differences between layers. The slab's free faces can set its gap. The melt's height is fixed by an assumed volume for each oxide, which the added thickness mostly repeats.", "note": "This is one small glass. Its step scatters from glass to glass by 0.6 to 1.2 V, depending on the layer, so only the mean of many is a prediction. A state's shares are as the DFT code divides it among the atoms, and another division would give other shares.", "zero_of_the_shifts": "The blank only adds HfO₂ to HfO₂, which should shift nothing, yet its vacuum step lies 0.21 ± 0.05 V from that of the stack with no layer, for an unknown cause. So the zero of these shifts is unsure by about that much, and those from the blank were mostly more negative than the measured ones. This layer's mean shift is negative from the blank and positive from the stack with no layer, so the calculation doesn't show which way it moves a threshold.", "r2SCAN": {"vacuum_step_hafnia_less_silica_eV": -1.66, "slab_gap_eV": 2.285, "highest_filled_state_shares": {"O": 0.94, "Si": 0.01, "Hf": 0.04, "Mo": 0.01}, "lowest_empty_state_shares": {"O": 0.4, "Si": 0.02, "Hf": 0.0, "Mo": 0.58}, "threshold_shift_V": 0.118, "largest_force_left_eV_per_angstrom": 0.076, "dopants": {"Mo": {"effective_coordination_number": 4.11, "oxygen_bond_angstrom": 1.804, "share_of_its_oxygens_on_Si": 0.33, "share_of_its_oxygens_on_Hf": 0.5}}, "Si_O_Si_bridges": 42, "oxygens_on_one_Si": 12, "O_O_bonds": 0}, "structure_from_the_learned_potentials": {"cell_angstrom": [10.5, 10.5, 29.0], "elements": "O Si Si Si O O O Si O O O O O O O Si O O Si Si O O Si O O Si O O Si O Si O Si O Si O O O Si O O O O O Si Si O O O Si O O O O Si O O Si O O O O O Si O Si O Si Si Si O O O O O Hf O Hf O O Hf Hf Hf Hf Hf O O O Hf O O O O Hf O Hf O O O O O O O O O O O O O Hf O Hf Hf O Hf Hf O O O O Hf Hf O O O Hf O O Hf O Hf Hf Hf O O O Hf O O O O Hf O O O Mo O O Mo O O O O O O O Mo Mo O O", "tags": "1110101001101010110001001000111010000111111011110110101010000101001110101111211111112121212222212212122212221221222111112111222111222211221221211111111111111111", "positions_angstrom": [[8.6, 6.46, 12.985], [7.206, 9.673, 10.563], [3.449, 7.391, 10.884], [6.634, 8.382, 7.674], [1.283, 8.68, 16.187], [3.826, 2.789, 8.989], [8.28, 0.356, 10.44], [9.465, 2.589, 8.442], [0.504, 2.255, 7.978], [1.002, 4.776, 12.887], [2.13, 7.631, 9.862], [0.215, 10.23, 7.935], [4.707, 0.034, 13.512], [9.564, 5.928, 6.254], [5.882, 10.231, 11.216], [0.152, 10.073, 6.3], [9.376, 1.813, 12.526], [5.974, 4.754, 11.694], [8.408, 1.641, 6.005], [4.251, 2.934, 7.449], [5.741, 6.997, 7.676], [4.776, 4.164, 16.274], [5.97, 5.375, 7.597], [7.142, 5.053, 6.533], [7.643, 6.39, 10.532], [5.689, 0.572, 6.267], [8.088, 7.968, 7.131], [10.138, 7.206, 8.565], [8.529, 1.776, 11.19], [2.912, 6.168, 11.826], [6.178, 5.688, 10.396], [8.391, 1.663, 7.64], [3.01, 2.19, 10.322], [6.766, 9.087, 9.116], [2.854, 0.858, 6.313], [1.548, 0.157, 5.64], [4.211, 0.313, 5.597], [1.629, 1.308, 10.049], [0.618, 6.926, 9.861], [1.583, 0.749, 16.593], [4.904, 6.766, 10.331], [7.861, 8.645, 11.634], [2.623, 3.524, 11.169], [4.683, 4.481, 7.15], [8.6, 7.232, 11.529], [6.332, 8.322, 16.078], [7.048, 2.432, 11.5], [9.318, 2.58, 10.031], [3.076, 2.492, 6.388], [4.67, 4.173, 14.666], [0.959, 5.366, 10.24], [6.43, 4.784, 9.032], [10.136, 7.423, 11.073], [9.149, 4.119, 8.045], [6.499, 3.483, 12.578], [2.651, 0.53, 7.923], [6.224, 9.815, 15.601], [9.586, 7.378, 7.031], [9.504, 0.503, 5.606], [8.792, 3.213, 5.606], [6.974, 1.133, 5.416], [3.804, 1.143, 11.272], [6.045, 9.573, 6.761], [4.462, 10.299, 11.922], [5.433, 1.809, 7.304], [8.686, 4.574, 6.551], [7.103, 1.211, 14.1], [5.737, 0.57, 14.683], [1.888, 4.918, 11.522], [1.196, 0.878, 8.557], [4.924, 1.422, 15.82], [10.424, 8.464, 6.134], [6.576, 2.792, 18.064], [3.13, 4.428, 14.288], [2.936, 2.612, 17.923], [8.375, 6.364, 18.078], [10.103, 1.254, 21.769], [3.007, 3.846, 19.574], [4.924, 8.283, 19.876], [4.463, 5.148, 19.192], [8.92, 1.988, 14.494], [10.1, 3.885, 19.428], [10.008, 9.103, 19.395], [6.753, 9.097, 19.394], [6.603, 5.033, 23.157], [1.426, 5.128, 19.45], [4.854, 8.985, 23.522], [4.789, 2.67, 19.905], [4.854, 7.617, 22.051], [5.686, 5.472, 14.335], [3.098, 3.783, 21.571], [6.602, 6.501, 21.763], [10.106, 3.782, 21.574], [10.102, 5.032, 23.16], [3.1, 1.254, 21.766], [4.886, 1.627, 17.766], [4.85, 3.736, 23.522], [1.355, 8.982, 23.523], [8.297, 7.732, 19.833], [10.102, 6.502, 21.767], [3.573, 0.182, 18.503], [1.354, 3.735, 23.534], [1.352, 0.925, 23.584], [8.352, 0.928, 23.583], [1.215, 10.36, 19.283], [8.349, 6.18, 23.581], [6.61, 3.781, 21.574], [4.854, 0.926, 23.576], [2.343, 5.364, 16.653], [4.853, 2.367, 22.05], [6.61, 9.03, 21.568], [8.176, 1.341, 18.229], [1.352, 7.617, 22.048], [1.351, 6.178, 23.581], [8.353, 7.619, 22.049], [1.199, 6.49, 17.932], [0.193, 3.454, 15.105], [10.019, 7.68, 17.935], [3.051, 7.377, 18.137], [1.264, 7.89, 19.886], [10.102, 10.279, 23.154], [3.056, 8.946, 19.393], [9.614, 10.233, 17.6], [6.989, 7.553, 14.762], [3.104, 6.502, 21.767], [6.605, 10.282, 23.153], [10.105, 9.031, 21.567], [6.334, 0.269, 18.323], [6.402, 4.193, 19.42], [8.389, 10.3, 19.744], [1.352, 2.37, 22.058], [8.354, 2.371, 22.055], [3.102, 10.278, 23.153], [8.358, 3.736, 23.532], [8.302, 5.047, 19.627], [6.455, 5.686, 17.964], [3.101, 5.031, 23.158], [6.606, 1.253, 21.763], [5.248, 3.098, 13.569], [4.854, 6.179, 23.584], [8.356, 8.985, 23.524], [4.385, 5.935, 17.27], [3.102, 9.03, 21.566], [10.183, 0.421, 14.778], [1.375, 2.587, 20.009], [1.292, 4.775, 14.756], [4.969, 7.52, 16.287], [10.026, 5.14, 17.815], [1.532, 1.332, 18.168], [7.703, 3.971, 13.636], [8.245, 5.577, 15.866], [9.199, 8.424, 15.338], [10.442, 2.262, 18.092], [8.504, 2.55, 19.864], [7.19, 8.204, 17.489], [0.467, 6.208, 15.121], [10.293, 9.545, 15.96], [7.498, 5.863, 14.349], [8.409, 1.922, 16.396], [3.708, 8.852, 11.591]]}, "structure_after_r2SCAN": {"cell_angstrom": [10.5, 10.5, 29.0], "elements": "O Si Si Si O O O Si O O O O O O O Si O O Si Si O O Si O O Si O O Si O Si O Si O Si O O O Si O O O O O Si Si O O O Si O O O O Si O O Si O O O O O Si O Si O Si Si Si O O O O O Hf O Hf O O Hf Hf Hf Hf Hf O O O Hf O O O O Hf O Hf O O O O O O O O O O O O O Hf O Hf Hf O Hf Hf O O O O Hf Hf O O O Hf O O Hf O Hf Hf Hf O O O Hf O O O O Hf O O O Mo O O Mo O O O O O O O Mo Mo O O", "tags": "1110101001101010110001001000111010000111111011110110101010000101001110101111211111112121212222212212122212221221222111112111222111222211221221211111111111111111", "positions_angstrom": [[8.429, 6.337, 12.937], [7.221, 9.623, 10.57], [3.383, 7.307, 10.824], [6.634, 8.382, 7.674], [0.989, 8.314, 16.163], [3.826, 2.789, 8.989], [8.227, 0.35, 10.38], [9.465, 2.589, 8.442], [0.504, 2.255, 7.978], [0.871, 4.744, 12.785], [2.083, 7.53, 9.802], [0.215, 10.23, 7.935], [4.457, -0.091, 13.42], [9.564, 5.928, 6.254], [5.894, 10.048, 11.315], [0.152, 10.073, 6.3], [9.282, 1.761, 12.479], [5.943, 4.746, 11.691], [8.408, 1.641, 6.005], [4.251, 2.934, 7.449], [5.741, 6.997, 7.676], [4.507, 3.89, 16.19], [5.97, 5.375, 7.597], [7.142, 5.053, 6.533], [7.566, 6.424, 10.49], [5.689, 0.572, 6.267], [8.088, 7.968, 7.131], [10.138, 7.206, 8.565], [8.468, 1.759, 11.124], [2.844, 6.102, 11.794], [6.137, 5.672, 10.38], [8.391, 1.663, 7.64], [3.012, 2.154, 10.294], [6.766, 9.087, 9.116], [2.854, 0.858, 6.313], [1.548, 0.157, 5.64], [4.211, 0.313, 5.597], [1.615, 1.292, 10.053], [0.589, 6.817, 9.831], [1.222, 0.457, 16.389], [4.833, 6.689, 10.288], [7.997, 8.637, 11.598], [2.622, 3.457, 11.188], [4.683, 4.481, 7.15], [8.577, 7.152, 11.521], [5.979, 8.135, 15.879], [6.972, 2.398, 11.389], [9.31, 2.581, 10.027], [3.076, 2.492, 6.388], [4.465, 3.89, 14.578], [0.964, 5.247, 10.138], [6.43, 4.784, 9.032], [10.131, 7.218, 11.095], [9.149, 4.119, 8.045], [6.376, 3.384, 12.493], [2.651, 0.53, 7.923], [5.947, 9.657, 15.487], [9.586, 7.378, 7.031], [9.504, 0.503, 5.606], [8.792, 3.213, 5.606], [6.974, 1.133, 5.416], [3.865, 1.062, 11.121], [6.045, 9.573, 6.761], [4.399, 10.196, 11.823], [5.433, 1.809, 7.304], [8.686, 4.574, 6.551], [6.894, 0.998, 13.966], [5.504, 0.415, 14.563], [1.843, 4.843, 11.463], [1.196, 0.878, 8.557], [4.684, 1.296, 15.655], [10.424, 8.464, 6.134], [6.228, 2.579, 17.888], [2.914, 4.04, 14.148], [2.555, 2.407, 17.7], [8.015, 6.185, 17.916], [9.719, 1.083, 21.545], [2.607, 3.689, 19.343], [4.538, 8.077, 19.642], [4.13, 4.946, 19.014], [8.7, 1.724, 14.407], [9.769, 3.723, 19.193], [9.65, 8.907, 19.197], [6.37, 8.907, 19.185], [6.219, 4.862, 22.933], [1.087, 4.943, 19.05], [4.471, 8.814, 23.298], [4.41, 2.465, 19.676], [4.471, 7.446, 21.828], [5.425, 5.24, 14.318], [2.715, 3.612, 21.348], [6.219, 6.33, 21.539], [9.723, 3.611, 21.351], [9.719, 4.86, 22.936], [2.717, 1.082, 21.542], [4.502, 1.448, 17.611], [4.466, 3.565, 23.298], [0.972, 8.811, 23.299], [7.928, 7.55, 19.631], [9.718, 6.33, 21.543], [3.181, -0.032, 18.281], [0.971, 3.564, 23.31], [0.968, 0.753, 23.36], [7.969, 0.757, 23.359], [0.831, 10.189, 19.083], [7.966, 6.009, 23.357], [6.226, 3.609, 21.35], [4.47, 0.755, 23.352], [2.153, 5.062, 16.373], [4.47, 2.196, 21.827], [6.227, 8.859, 21.344], [7.788, 1.153, 18.059], [0.969, 7.445, 21.825], [0.968, 6.007, 23.357], [7.97, 7.448, 21.825], [0.818, 6.309, 17.357], [0.117, 3.128, 14.914], [9.63, 7.523, 17.694], [2.654, 7.091, 17.924], [0.883, 7.749, 19.709], [9.719, 10.108, 22.931], [2.657, 8.709, 19.15], [9.226, 10.024, 17.38], [6.618, 7.411, 14.538], [2.721, 6.331, 21.543], [6.222, 10.111, 22.929], [9.721, 8.86, 21.344], [5.943, 0.073, 18.144], [6.052, 3.991, 19.22], [8.016, 10.103, 19.537], [0.968, 2.198, 21.834], [7.971, 2.2, 21.832], [2.718, 10.107, 22.929], [7.974, 3.565, 23.309], [7.952, 4.852, 19.441], [6.112, 5.489, 17.775], [2.718, 4.86, 22.934], [6.223, 1.082, 21.54], [5.1, 2.921, 13.408], [4.471, 6.007, 23.36], [7.973, 8.814, 23.301], [4.095, 5.736, 17.1], [2.718, 8.859, 21.342], [9.837, 0.069, 14.678], [1.012, 2.416, 19.799], [1.124, 4.513, 14.63], [4.606, 7.36, 16.113], [9.64, 4.965, 17.591], [1.168, 1.121, 17.935], [7.534, 3.822, 13.601], [7.931, 5.493, 15.76], [8.937, 8.091, 15.143], [10.125, 2.091, 17.868], [8.157, 2.364, 19.649], [6.838, 7.999, 17.287], [0.188, 5.872, 15.228], [9.973, 9.199, 15.86], [7.231, 5.716, 14.226], [8.144, 1.824, 16.27], [3.629, 8.78, 11.472]]}, "run_times": ["melt and quench of 2 cells with the learned potential PET-MAD, 64 runs (160 atoms): 2,015 to 5,347 s each on 4 vCPUs (AMD EPYC, Intel Xeon).", "r²SCAN relaxation, 128 runs (160 atoms): 120 to 696 s each on 16 vCPUs (AMD EPYC, Intel Xeon).", "HSE06 single point, 4 runs (160 atoms): 704 to 788 s each on 16 vCPUs (AMD EPYC, Intel Xeon)."]}